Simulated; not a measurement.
{"formula": "TiO2", "space_group": "P4_2/mnm", "property": "a dopant's or impurity's charge states, levels and formation energy", "of": {"defect": "interstitial Zn"}, "series": ["Guests between the atoms in TiO2 (P4_2/mnm)", "Zn between the atoms in different crystals"], "results": {"r²SCAN": {"method": {"name": "r²SCAN supercell at one k-point, searched from several starting structures in PBEsol, corrected for its size, and set against HSE06's band edges, with the energies of the states that are stable or nearly so from a larger supercell of 192 atoms", "program": "VASP 6.6.1 for the supercells and the alignment of the band edges, and our DFT code for the host's permittivities, gap in HSE06 and competing phases, with our own scripts for the search, the relaxations and the size correction", "known_error": "As it's run here, against 10 measured levels of interstitials (all in Si or Ge), this method was 0.08 eV off on average, or 7% of the gap (18% at worst), where guessing mid-gap is 27% off. Any that it didn't find in the gap (2) count as at its edge. That passed our mark. The tests of the method as it's run here weren't blind: the calculation, and our rules for which values count, were refined after results on those cases had been seen, though nothing was fitted to them. Formation energies were checked only for 8 interstitial 3d metals in Si, and were 0.43 eV (16%) from measured ones on average, and mostly too low.", "formation_energies": "They are VASP's, all lowered by 0.25 eV, which is our DFT code's difference from it on single points at a charge of +2, each with its own elements. That is because VASP's PAW files here are lighter."}, "values": {"host_band_gap_in_HSE06_eV": 3.38, "stable_charges": [2, 1, 0], "further_charges_may_be_stable": true, "transition_levels": [{"charges": "+2/+1", "rests_on": "the carrier's orbital in the distorted cell without it, which avoids self-interaction", "above_valence_band_eV": 3.24, "below_conduction_band_eV": 0.14, "kind": "electron localised at the defect"}, {"charges": "+1/0", "above_valence_band_eV": null, "below_conduction_band_eV": null}], "formation_energy_with_fermi_level_at_valence_band_top_eV": {"+2": -4.23, "+1": -0.99, "0": null}, "formation_energy_with_fermi_level_in_mid_gap_eV": -0.85, "growth_for_these_energies": {"favours_the_defect": "most", "chemical_potentials_from_elements_at_0_K_eV": {"Zn": 0.0}, "in_equilibrium_with": ["elemental Zn"]}, "unpaired_electrons": {"+2": 0, "+1": 1}}, "bader_charges": {"method": "Bader's partition of r²SCAN's density in our DFT code, on VASP's structures and spins, in units of e. They are usually much smaller than formal charges.", "by_the_cell's_charge": {"+2": {"guest": 1.32, "nearest_neighbours": [{"element": "O", "count": 6, "mean_charge": -1.23, "in_the_perfect_crystal": -1.19}]}}}, "second_code": {"method": "Our DFT code repeated the stable states in r²SCAN as single points on VASP's structures and spins, with its own PAW files and its own energies of the elements. It then searched each for a lower electronic state, with the spin free and the atoms held. The structures, the band edges, any change in a larger supercell and any hydrogen-like estimate are taken from the first calculation, so those aren't checked. For a localised carrier only the closed shell at its structure was repeated, since its energy is taken from that.", "levels_above_valence_band": {"(+2/+1)": {"VASP_eV": 3.24, "dft_eV": 3.26, "difference_as_percent_of_the_gap": 0.8}}, "formation_energy_from_the_elements_in_mid_gap": {"dft_eV": -0.85, "difference_as_percent": -42.3}, "search_by_charge": {"+2": "It found no state more than 0.05 eV lower."}}}, "HSE06": {"method": {"name": "HSE06 supercell at one k-point, with the atoms relaxed from where r²SCAN left them after a search in PBEsol, and corrected for its size, with r²SCAN's changes of energy in a larger supercell of 192 atoms", "program": "Our DFT code, after the semilocal runs in VASP 6.6.1, with our own scripts for the search, the relaxations and the size correction", "known_error": "As it's run here, against 9 measured levels of interstitials (all in Si or Ge), this method was 0.13 eV off on average, or 12% of the gap (28% at worst), where guessing mid-gap is 26% off. Any that it didn't find in the gap (2) count as at its edge. That missed our pass mark, since it lacked over a fifth of the levels. It gave no value for 1 more. The tests of the method as it's run here weren't blind: the calculation, and our rules for which values count, were refined after results on those cases had been seen, though nothing was fitted to them."}, "values": {"host_band_gap_eV": 3.42, "stable_charges": [2, 1, 0], "further_charges_may_be_stable": true, "transition_levels": [{"charges": "+2/+1", "above_valence_band_eV": 3.25, "below_conduction_band_eV": 0.17}, {"charges": "+1/0", "above_valence_band_eV": null, "below_conduction_band_eV": null}], "capture_of_a_carrier": {"charge_before": 1, "captures": "hole", "zero_phonon_line_eV": 3.25, "relaxation_energy_eV": 0.9, "mean_phonon_energy_meV": 82, "huang_rhys_factor": 11.0, "classical_barrier_to_nonradiative_capture_eV": 1.54, "emission_peak_if_radiative_eV": 2.35, "emission_width_at_300_K_eV": 0.67}}}, "DD-RSH-CAM": {"method": {"name": "DD-RSH-CAM supercell at one k-point, with the atoms relaxed from where r²SCAN left them after a search in PBEsol, and corrected for its size, with r²SCAN's changes of energy in a larger supercell of 192 atoms", "program": "Our DFT code, after the semilocal runs in VASP 6.6.1, with our own scripts for the search, the relaxations and the size correction", "known_error": "As it's run here, against 9 measured levels of interstitials (all in Si or Ge), this method was 0.23 eV off on average, or 20% of the gap (54% at worst), and mostly too high, where guessing mid-gap is 26% off. Any that it didn't find in the gap (2) count as at its edge. That missed our pass mark, since it lacked over a fifth of the levels. It gave no value for 1 more. The tests of the method as it's run here weren't blind: the calculation, and our rules for which values count, were refined after results on those cases had been seen, though nothing was fitted to them."}, "values": {"host_band_gap_eV": 4.12, "stable_charges": [2, 1, 0], "further_charges_may_be_stable": true, "transition_levels": [{"charges": "+2/+1", "above_valence_band_eV": 3.49, "below_conduction_band_eV": 0.63}, {"charges": "+1/0", "above_valence_band_eV": null, "below_conduction_band_eV": null}], "capture_of_a_carrier": {"charge_before": 1, "captures": "hole", "zero_phonon_line_eV": 3.49, "relaxation_energy_eV": 1.11, "mean_phonon_energy_meV": 83, "huang_rhys_factor": 13.4, "classical_barrier_to_nonradiative_capture_eV": 1.28, "emission_peak_if_radiative_eV": 2.38, "emission_width_at_300_K_eV": 0.74}}}}, "formation_energy_from_the_elements_in_mid_gap": {"about": "The guest comes from its element at 0 K, and any atom that it replaces returns to its own, so no compound limits their chemical potentials. The Fermi level is in the middle of HSE06's gap, and each method has its own lowest charge there. The elements have r²SCAN's structures and magnetic orders in each method, but for weak moments and moves worth under 0.05 eV, and any change that r²SCAN found in a larger supercell is added in each. Unless it's noted otherwise, the r²SCAN and rev-vdW-DF2 values are VASP's, shifted by our DFT code's difference from it on single points in r²SCAN. The HSE06 value comes from the same code and supercells as its levels, with no dispersion forces. The rev-vdW-DF2 value comes from single points in VASP on r²SCAN's structures and spins, at each charge within 0.5 eV of the lowest in r²SCAN. HSE06's and rev-vdW-DF2's formation energies haven't been checked against measurements. The shift of VASP's values is 0.25 eV downwards.", "r²SCAN": {"program": "VASP, shifted towards our DFT code", "charge": 2, "energy_eV": -0.85}, "HSE06": {"program": "our DFT code", "charge": 2, "energy_eV": -1.07, "by_charge_with_fermi_level_at_valence_band_top_eV": {"+2": -4.49, "+1": -1.24}}, "rev-vdW-DF2": {"program": "VASP, shifted towards our DFT code", "charge": 2, "energy_eV": -0.51}, "agreement": {"on_the_sign": "they agree", "spread_eV": 0.56, "spread_as_percent_of_the_mean_size": 69}}, "explaining_quantities": {"about": "These are for the first supercell, and the charges that came out stable, except those whose energy is only an estimate. Each functional relaxes from the last one's structure, and stops once it's predicted to gain under 8 meV more (16 in r²SCAN, after its first step), so distances may be a few hundredths of an Å off its own minimum, or still the last one's. One k-point can split bonds that should be equal, by as much as 6% for a soft centre in a narrow gap, and so a splitting of that size doesn't show a real distortion. A guest's move off its site may be false too. Orbitals are Kohn–Sham ones at the supercell's one k-point, which misses the band edges, and count from that functional's own valence-band top with no correction for the cell's charge, so they aren't transition levels. The nearest atoms needn't all be bonded.", "host_band_edges_on_r²SCAN's_structure_with_the_mean_potentials_aligned": {"r²SCAN": {"valence_band_top_eV": 0.0, "conduction_band_bottom_eV": 2.19}, "HSE06": {"valence_band_top_eV": -0.63, "conduction_band_bottom_eV": 2.75}}, "r²SCAN": {"moments_and_shares": "within VASP's atomic spheres", "by_charge": {"+2": {"no_atom_moved_in_this_functional": true, "nearest_atoms_Å": {"O": [1.88, 1.89, 2.12, 2.12, 2.14, 2.15]}, "largest_move_of_a_host_atom_Å": 0.35, "the_cell's_moment_μB": 0, "highest_filled_orbital": {"eV": -0.03, "percent_on_the_guest": 16}, "lowest_empty_orbital": {"eV": 2.43, "percent_on_the_guest": 0}}, "+1": {"nearest_atoms_Å": {"O": [1.88, 1.88, 2.11, 2.12, 2.14, 2.16]}, "largest_move_of_a_host_atom_Å": 0.34, "percent_of_the_trapped_carrier_on_the_guest": 0}}}, "HSE06": {"moments_and_shares": "Hirshfeld's and Voronoi's, in our DFT code", "by_charge": {"+2": {"nearest_atoms_Å": {"O": [1.87, 1.87, 2.13, 2.14, 2.15, 2.15]}, "largest_move_of_a_host_atom_Å": 0.37, "the_cell's_moment_μB": 0, "highest_filled_orbital": {"eV": -0.12, "percent_on_the_guest": 6}, "lowest_empty_orbital": {"eV": 3.67, "percent_on_the_guest": 0}}, "+1": {"nearest_atoms_Å": {"O": [1.87, 1.87, 2.12, 2.12, 2.15, 2.16]}, "largest_move_of_a_host_atom_Å": 0.37, "the_cell's_moment_μB": 1, "moment_on_the_guest_μB": 0.0, "highest_filled_orbital": {"eV": 2.24, "percent_on_the_guest": 0}, "lowest_empty_orbital": {"eV": 3.6, "percent_on_the_guest": 0}}}}, "DD-RSH-CAM": {"moments_and_shares": "Hirshfeld's and Voronoi's, in our DFT code", "by_charge": {"+2": {"nearest_atoms_Å": {"O": [1.87, 1.87, 2.12, 2.13, 2.14, 2.14]}, "largest_move_of_a_host_atom_Å": 0.36, "the_cell's_moment_μB": 0, "highest_filled_orbital": {"eV": -0.17, "percent_on_the_guest": 2}, "lowest_empty_orbital": {"eV": 4.35, "percent_on_the_guest": 0}}, "+1": {"nearest_atoms_Å": {"O": [1.87, 1.87, 2.12, 2.12, 2.14, 2.15]}, "largest_move_of_a_host_atom_Å": 0.36, "the_cell's_moment_μB": 1, "moment_on_the_guest_μB": 0.0, "highest_filled_orbital": {"eV": 1.77, "percent_on_the_guest": 0}, "lowest_empty_orbital": {"eV": 4.27, "percent_on_the_guest": 0}}}}}, "structure": {"host": {"relaxed_in": "r²SCAN", "relaxed_by": "our DFT code", "cell": {"a": 4.596, "c": 2.953}, "sites": [["Ti", "2a", 0, 0, 0], ["O", "4f", 0.3046, 0.3046, 0]], "starting_structure": "a measured one from the Crystallography Open Database"}, "defect_in_r²SCAN": {"supercell_vectors_Å": [[9.193, 0.0, -2.953], [0.0, 4.596, -8.859], [4.596, 9.193, 0.0]], "the_16_nearest_atoms_from_the_guest_by_charge_Å": {"+2": [["O", -1.04, 1.57, 0.02], ["O", 1.05, -1.57, 0.03], ["O", -1.37, -0.84, -1.38], ["O", 1.37, 0.84, -1.38], ["O", -1.36, -0.84, 1.42], ["O", 1.38, 0.84, 1.43], ["Ti", -2.64, 0.06, 0.02], ["Ti", 2.64, -0.05, 0.03], ["Ti", 0.03, -2.43, -1.49], ["Ti", -0.05, 2.45, -1.48], ["Ti", 0.04, -2.44, 1.53], ["Ti", -0.02, 2.44, 1.53], ["O", -0.92, -3.19, 0.03], ["O", 0.92, 3.19, 0.02], ["O", 0.89, -1.41, -2.91], ["O", -0.89, 1.41, -2.91]], "+1": [["O", 1.04, -1.56, 0.06], ["O", -1.05, 1.56, 0.03], ["O", 1.37, 0.85, -1.36], ["O", -1.37, -0.85, -1.37], ["O", 1.36, 0.83, 1.44], ["O", -1.38, -0.84, 1.43], ["Ti", 2.63, -0.04, 0.05], ["Ti", -2.64, 0.03, 0.04], ["Ti", 0.01, -2.4, -1.53], ["Ti", -0.06, 2.45, -1.47], ["Ti", 0.05, -2.44, 1.5], ["Ti", -0.02, 2.43, 1.54], ["O", 0.91, 3.19, 0.04], ["O", 0.92, -1.37, -2.88], ["O", -0.93, -3.21, 0.05], ["O", -0.91, 1.4, -2.9]]}}}, "notes": {"on all the methods": ["Charges from +2 to 0 were calculated, in a supercell of 78 atoms whose images lie 9.7 Å apart. There, at one mean-value k-point, away from Γ, VASP relaxed 20 defect structures with PBEsol, and then, with r²SCAN, the best at each charge that the defect held. A relaxation stops, often at its first step in the second functional, once it is predicted to gain under 4 meV more in the first or 8 meV in the second (16 after its first step), and that gain is counted. One that runs out of steps may have up to 50 meV left. The size correction (after Kumagai and Oba) uses a static permittivity of over 200. Of the structures in PBEsol, 12 began from random places, at a charge of +2. Where PBEsol left other forms near the best there, the lowest few were relaxed in r²SCAN too. That stage found no clearly lower state that is counted. Since the first supercell's size can decide between close structures, one more of them, at a charge of +2, was relaxed in r²SCAN in a larger one too. No clearly lower state came of that.", "Only its likeliest places and some random ones were calculated, so a lower one may have been missed.", "A guest that takes a host atom's site, and leaves that atom between the others, can count as this defect too, but the search often misses such forms. The values aren't compared with those of the two as separate defects, which may cost less.", "Only the nearest neighbours are listed, so longer bonds may be left out.", "Every value leaves out spin–orbit coupling, which in r²SCAN hardly changes the host's gap.", "The host was relaxed with its symmetry kept. On a coarser k-mesh that both codes took, VASP's gap with the supercell's PAW files differs from our DFT code's in HSE06 by −0.077 eV (−2.3%), and in DD-RSH-CAM by −0.083 eV (−2.1%). The conduction-band bottom is set by our DFT code's gap, so depths below it from VASP's cells would change by as much against VASP's own.", "DD-RSH-CAM's share of exact exchange comes from the electronic permittivity in r²SCAN, and wasn't made self-consistent. Fitted to the screening in the random-phase approximation on r²SCAN's bands, its inverse range is 1.44 Å⁻¹.", "The search can still miss a lower structure. In 91 settled defects of a random sample, twelve further random starting structures at each charge that they held lowered the least energy at some Fermi level by over 0.1 eV in 11, in r²SCAN's first supercell. The median of those falls was 0.4 eV (17% of the gap), and the largest 1.9 eV. Counting unstable charges too, 27 of 424 states fell by over 0.1 eV. This record's values include no such further random structures.", "To scale any error here, 0.1 eV is 3% of this crystal's gap in HSE06. The tests and other runs of ours that the methods' notes cite mostly used earlier builds of the programs."], "on r²SCAN": ["Aligned by the mean electrostatic potential, HSE06's valence-band top lies 0.63 eV below r²SCAN's, and its conduction-band bottom 0.56 eV above r²SCAN's, whose gap is 2.19 eV with the supercell's settings. Unless it is said below, a deep level stays put while those edges move, so its depth changes by that edge's shift.", "With r²SCAN, VASP also relaxed the states that are stable or nearly so in a larger supercell, of 192 atoms whose images lie 13.0 Å apart, and corrected them likewise. That changed their energies by +0.01 eV at +2 and −0.03 eV at +1 with the electron trapped. The results include those changes, while the structures are the first cell's. Any other charge takes the change of the nearest one that was repeated without a trapped carrier. Counting from the valence-band top, the first cell alone gave (+2/+1) at 3.28 eV; (+1/0) not settled.", "At the level (+2/+1) the electron is localised on a pair of Ti that were 2.95 Å apart. Its energy is taken from the orbital that it fills, in the distorted cell with that orbital empty, since r²SCAN would spread it out, and moves with the conduction-band bottom from r²SCAN to HSE06. The level (+1/0) isn't given: a further electron may well be held like the one before it, but this method can't show how deeply. It isn't known whether the defect can turn negative.", "At a charge of +2, it has 6 O at 1.88 to 2.15 Å. At a charge of +1 the defect has the localised electron. It is shared by two Ti, which close from 2.95 to 2.82 Å and hold 49% and 26% of its orbital.", "These further numbers aren't settled. The distortion that traps the electron costs 0.69 eV, so that its light would peak at 2.55 eV.", "These numbers aren't settled, and are only for information. With the Fermi level at the valence-band top, the formation energy came out at 2.39 eV or less at a charge of 0. A bound isn't a run's energy, but that of the next charge with a weakly bound carrier added.", "With the Fermi level less than 2.11 eV above the valence-band top its energy is below zero, so it would form until it had pushed the Fermi level back.", "In such a compound of Ti, HSE06's gap may be too wide as well as too narrow, and the levels' depths err with it. The edges' error also passes into the formation energies of charged states, and of those with a shallow or localised carrier.", "The chemical potentials rest on energies at 0 K in r²SCAN, by our DFT code, of the elements, the host and any competing phases, each relaxed within its symmetry and searched for lower magnetic states in small cells. Those phases were picked from lists of known and predicted crystals by earlier calculations and learned potentials' estimates, so one may have been missed. Unmeasured cells that seem to be only the host with a little of the guest weren't counted."], "on HSE06": ["Our DFT code then relaxed the perfect cell and two of the defect's structures in HSE06, on the same lattice. The perfect cell's atoms moved by up to 0.01 Å, which gained 0.06 eV, and the defect's structures were given the same moves beforehand. The valence-band top and the gap of 3.42 eV are HSE06's by our DFT code for the crystal's own cell, whose atoms were relaxed likewise, but on a k-mesh and with its symmetry kept. That widened the gap by 0.04 eV.", "At each structure's end our DFT code searched for a lower electronic state, with the net spin free. The atoms were held in that search, so it can miss a state that is lower only once they have moved. For the states that count it found none more than 0.03 eV lower.", "With r²SCAN, VASP also relaxed the states that are stable or nearly so in a larger supercell, of 192 atoms whose images lie 13.0 Å apart, and corrected them likewise. That changed their energies by +0.01 eV at +2 and −0.03 eV at +1. HSE06 wasn't run in that cell, and its energies at those charges are given the same changes. Any other charge takes the change of the nearest one that was repeated without a trapped carrier. Where its own electron is spread and not trapped, that state takes the change of the one without it.", "As the Fermi level rises through the gap, the defect's charge goes from +2 to +1, then 0. (+2/+1) lies 3.25 eV above the valence-band top and 0.17 eV below the conduction-band bottom. (+1/0) isn't settled: at a charge of 0, a further electron may well be held like the one before it, but this method can't show by how much. It isn't known whether the defect can turn negative.", "Counting from the valence-band top, the study from r²SCAN's energies, in HSE06's gap of 3.38 eV on r²SCAN's structure, has (+2/+1) at 3.24 eV; (+1/0) not settled. That study's energy at a charge of +1 isn't plain r²SCAN's, whose self-interaction tends to spread a carrier. The trapped electron's energy is taken from its orbital, as calculated in the same structure without that carrier.", "At a charge of +2, it has 6 O at 1.87 to 2.15 Å. At a charge of +1, with one unpaired electron and 72% of the atoms' spin on one Ti, it has 6 O at 1.87 to 2.16 Å.", "The defect's own relaxation in HSE06 gained 0.08 eV at +2 and 0.16 eV at +1.", "At a charge of +1 the defect can capture a hole from the valence-band top, which frees 3.25 eV. The atoms then move, by 1.5 amu^½ Å in mass-weighted distance, and give 0.90 eV to phonons, so the emission peaks at 2.35 eV. Of that relaxation, 0.26 eV is the correction for the cell's size, mostly for the ions' polarisation beyond it. The motion and its forces are only those within the cell. By the forces that set off that motion, the phonons' mean energy is 82 meV, and so the Huang–Rhys factor is 11. That makes the band 0.64 eV wide at half its height in the cold, and 0.67 eV at 300 K. The two states' parabolas cross 1.5 eV up, which is the classical barrier to capture without light. Any error in HSE06's gap passes into these energies. Stiff modes rule the phonons' mean energy, so the Huang–Rhys factor is a lower bound. This hybrid's light, as it's calculated here, wasn't checked against measurement.", "In such a compound of Ti, HSE06's gap may be too wide as well as too narrow, and the levels' depths err with it."], "on DD-RSH-CAM": ["Our DFT code then relaxed the perfect cell and two of the defect's structures in DD-RSH-CAM, on the same lattice. The perfect cell's atoms moved by up to 0.02 Å, which gained 0.12 eV, and the defect's structures were given the same moves beforehand. The valence-band top and the gap of 4.12 eV are DD-RSH-CAM's by our DFT code for the crystal's own cell, whose atoms were relaxed likewise, but on a k-mesh and with its symmetry kept. That widened the gap by 0.07 eV. DD-RSH-CAM's share of exact exchange falls from 100% at short range to 14% at long range, which is the inverse of the crystal's electronic permittivity, and is half way between at 0.3 Å. Where a band edge is made of d levels whose shell isn't full, DD-RSH-CAM's gap can be far too wide: by 1 to 3 eV in the monoxides from MnO to NiO (Liu et al., 2020, J. Phys.: Condens. Matter 32, 015502). In our tests it is 0.7 eV too wide in TiO₂, whose shell is empty, and in LiCoO₂, whose cobalt has no moment, it is 6.5 eV where HSE06 gives 4.2.", "At each structure's end our DFT code searched for a lower electronic state, with the net spin free. The atoms were held in that search, so it can miss a state that is lower only once they have moved. For the states that count it found none more than 0.03 eV lower.", "With r²SCAN, VASP also relaxed the states that are stable or nearly so in a larger supercell, of 192 atoms whose images lie 13.0 Å apart, and corrected them likewise. That changed their energies by +0.01 eV at +2 and −0.03 eV at +1. DD-RSH-CAM wasn't run in that cell, and its energies at those charges are given the same changes. Any other charge takes the change of the nearest one that was repeated without a trapped carrier. Where its own electron is spread and not trapped, that state takes the change of the one without it.", "As the Fermi level rises through the gap, the defect's charge goes from +2 to +1, then 0. (+2/+1) lies 3.49 eV above the valence-band top and 0.63 eV below the conduction-band bottom. (+1/0) isn't settled: at a charge of 0, a further electron may well be held like the one before it, but this method can't show by how much. It isn't known whether the defect can turn negative.", "Counting from the valence-band top, the study from r²SCAN's energies, in HSE06's gap of 3.4 eV, has (+2/+1) at 3.24 eV; (+1/0) not settled. That puts (+2/+1) 0.14 eV below HSE06's conduction-band bottom. That study's energy at a charge of +1 isn't plain r²SCAN's, whose self-interaction tends to spread a carrier. The trapped electron's energy is taken from its orbital, as calculated in the same structure without that carrier.", "At a charge of +2, it has 6 O at 1.87 to 2.14 Å. At a charge of +1, with one unpaired electron and 82% of the atoms' spin on one Ti, it has 6 O at 1.87 to 2.15 Å.", "The defect's own relaxation in DD-RSH-CAM gained 0.13 eV at +2 and 0.34 eV at +1.", "At a charge of +1 the defect can capture a hole from the valence-band top, which frees 3.49 eV. The atoms then move, by 1.3 amu^½ Å in mass-weighted distance, and give 1.11 eV to phonons, so the emission peaks at 2.38 eV. Of that relaxation, 0.29 eV is the correction for the cell's size, mostly for the ions' polarisation beyond it. The motion and its forces are only those within the cell. By the forces that set off that motion, the phonons' mean energy is 83 meV, and so the Huang–Rhys factor is 13. That makes the band 0.71 eV wide at half its height in the cold, and 0.74 eV at 300 K. The two states' parabolas cross 1.3 eV up, which is the classical barrier to capture without light. Any error in DD-RSH-CAM's gap passes into these energies. Stiff modes rule the phonons' mean energy, so the Huang–Rhys factor is a lower bound. This hybrid's light, as it's calculated here, wasn't checked against measurement."]}, "run_times": ["HSE06 single point, with a search for lower states, in our DFT code, 2 runs (78 to 79 atoms): 10 to 19 s each on one H200.", "HSE06 relaxation, with a search for lower states, in our DFT code, 3 runs (78 to 79 atoms): 16 to 32 s each on one H200.", "HSE06 band edges of the host in our DFT code (6 atoms): 11 s on 16 vCPUs (AMD EPYC).", "HSE06 relaxation of the host's own cell in our DFT code (6 atoms): 34 s on 8 vCPUs (Intel Xeon).", "HSE06 band edges of the host in our DFT code (6 atoms): 11 s on 8 vCPUs (AMD EPYC).", "DD-RSH-CAM single point, with a search for lower states, in our DFT code, 2 runs (78 to 79 atoms): 17 to 27 s each on one H200.", "DD-RSH-CAM relaxation, with a search for lower states, in our DFT code, 3 runs (78 to 79 atoms): 14 to 63 s each on one H200.", "DD-RSH-CAM band edges of the host in our DFT code (6 atoms): 13 s on 16 vCPUs (AMD EPYC).", "DD-RSH-CAM relaxation of the host's own cell in our DFT code (6 atoms): 21 s on 8 vCPUs (AMD EPYC).", "DD-RSH-CAM band edges of the host in our DFT code (6 atoms): 43 s on 8 vCPUs (Intel Xeon).", "HSE06 single point of a reference in our DFT code (2 atoms): 28 s on 8 vCPUs (AMD EPYC).", "r²SCAN single point, with a search for lower states, in our DFT code, 3 runs (78 to 79 atoms): 31 to 114 s each on 8 vCPUs (AMD EPYC, Intel Xeon).", "r²SCAN single point of a reference in our DFT code (2 atoms): 6 s on 8 vCPUs (AMD EPYC)."]}